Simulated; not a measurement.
{"formula": "Sr2Rh4PtB4", "space_group": "Fmmm", "property": "electric field gradients and quadrupole couplings", "method": {"name": "r²SCAN", "program": "dft", "known_error": "In our tests on 74 crystals, 83 quadrupole couplings of various elements lay typically 10% from the measured ones, and within 25% four times in five, though small ones can be far off."}, "notes": ["The gradients are for atoms at rest. Vzz is the tensor's principal value of largest size. A coupling is the size of eQVzz/h, for the isotope's tabulated quadrupole moment Q (Stone, IAEA, INDC(NDS)-0833, 2021). A site's number counts its element's sites in the structure's order.", "Spin–orbit coupling is left out, which can move the gradients at and beside Pt. In our tests it moved some heavy elements' by next to nothing, and Bi's in Bi₂Se₃ by over half."], "caution": "Some of these results are doubtful; see the notes after them.", "values": {"sites": {"Sr": {"Vzz_1e21_V_per_m2": -9.11, "asymmetry": 0.85, "isotope": "87Sr", "quadrupole_coupling_size_MHz": 67.2, "highest_NQR_line_MHz": 10.5}, "Rh1": {"Vzz_1e21_V_per_m2": 7.64, "asymmetry": 0.27}, "Rh2": {"Vzz_1e21_V_per_m2": 8.51, "asymmetry": 0.01}, "Pt": {"Vzz_1e21_V_per_m2": null}, "B": {"Vzz_1e21_V_per_m2": 0.61, "asymmetry": 0.56, "Vzz_axis": "at 84° to its shortest bond (to Rh)", "isotope": "11B", "quadrupole_coupling_size_MHz": 0.596, "highest_NQR_line_MHz": 0.313}}}, "structure": {"cell": {"a": 5.571, "b": 10.057, "c": 11.302}, "sites": [["Sr", "8i", 0, 0, 0.3553], ["Rh", "8e", 0.25, 0.25, 0], ["Rh", "8f", 0.25, 0.25, 0.25], ["Pt", "4a", 0, 0, 0], ["B", "16m", 0, 0.1668, 0.1289]], "relaxed_in": "r²SCAN", "starting_structure": "a calculated one, made by putting other elements into a structure from the Materials Project or the Crystallography Open Database and relaxing it with the learned potential PET-OMat"}, "ground_state": {"method": "r²SCAN", "program": "dft", "energy_above_hull_meV_per_atom": 0, "magnetic_order": "none"}, "notes_on_the_results": {"notes": ["In 10²¹ V/m², Vzz comes out as +25.5 (asymmetry 0.92) at Pt. That isn't given as a value, since this run lacks the harder PAW data that we use for that element.", "By Löwdin's projections, B's p orbital along the axis of Vzz holds 0.79 electrons, and the two across it 0.86 each on average. These counts move charge from anions to cations, so they compare only between sites with like neighbours, and to about 0.03 electron. In our tests an imbalance of under 0.2 electron followed the gradient poorly.", "At Sr, Rh1 and Rh2, a coarser mesh of k-points may change the gradient by up to a quarter, or by 0.04 × 10²¹ V/m² where it is small.", "Where the asymmetry is near 1, Vzz's sign and axis say little."]}, "run_times": {"this_property": ["r²SCAN single point with electric field gradients, 2 runs (11 atoms): 9 s (640 k-points) and 17 s (1,372 k-points) on 16 vCPUs (AMD EPYC).", "r²SCAN single point (11 atoms, 640 k-points): 12 s on 16 vCPUs (AMD EPYC).", "Together these used 10 vCPU-minutes."]}}